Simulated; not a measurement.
{"series": "A free film of a compound in the phase polar orthorhombic (Pca2₁) with (101) faces, 8 layers of cations thick, at its crystal's own lattice, with 1 × (O²⁻ added on the polarisation's positive face and O²⁻ taken off on its negative one) in the cell", "what_changes": "the compound", "about": "These values are gathered from the members' own records, and the series may have further members that aren't given here. A pair of members is compared in the methods that have both. The methods disagree on it if two put it in opposite orders, each by more than any stated margin, and it's otherwise too close to tell if one is within that margin. Signs are counted likewise. A percentage is null where the mean size is within the margin. Agreement between methods doesn't show that they're right.", "quantities": [{"quantity": "the film's energy over the compound's usual crystal, in meV per cation", "methods_and_checks": ["Single points, in VASP unless another code is named, on r²SCAN+rVV10 structures that the learned potential PET-MAD searched, at 0 K with static nuclei. One-shot HSE06 is HSE06's energy and levels on r²SCAN+rVV10's orbitals, without self-consistency. It hasn't been checked against measurements. A search with twice the effort, from another seed, found a lower form, by over 0.02 J/m², in 3 of 34 films with an ending or moved ions that keep their phase. The largest gain was 0.09 J/m², or 8% of their mean surface energy. The records give the forms so found, but a film with no such start may have missed as much."], "members": [{"member": "HfO2", "note": "Its faces have over 11 μC/cm² of uncancelled charge. The bare film that its change counts from is only metastable, 0.27 J/m² over one that has left the phase, in r²SCAN+rVV10. It seems to have split into two opposed polar domains, so no shift is given.", "r²SCAN+rVV10": 677.4, "r²SCAN": 625.7, "PBEsol": 584.4, "LDA": 645.0, "one-shot HSE06": 604.1, "HSE06": 603.5}, {"member": "ZrO2", "note": "Its faces have over 11 μC/cm² of uncancelled charge. The bare film that its change counts from is only metastable, 0.24 J/m² over one that has left the phase, in r²SCAN+rVV10. It seems to have split into two opposed polar domains, so no shift is given.", "r²SCAN+rVV10": 607.4, "r²SCAN": 558.8, "PBEsol": 533.2, "LDA": 595.0, "one-shot HSE06": 554.8, "HSE06": 554.8}], "agreement": {"margin": 3.0, "all methods": {"on_each_member's_sign": {"agree": 2, "disagree": 0}, "on_each_pair's_order": {"agree": 1, "disagree": 0}}, "r²SCAN against r²SCAN+rVV10": {"on_each_member's_sign": {"agree": 2, "disagree": 0}, "on_each_pair's_order": {"agree": 1, "disagree": 0}, "mean_difference": -50.1, "mean_absolute_difference_as_percent_of_the_mean_size": 7.8, "mean_absolute_difference_in_changes_between_members_as_percent_of_their_mean_size": 4.4}, "PBEsol against r²SCAN+rVV10": {"on_each_member's_sign": {"agree": 2, "disagree": 0}, "on_each_pair's_order": {"agree": 1, "disagree": 0}, "mean_difference": -83.6, "mean_absolute_difference_as_percent_of_the_mean_size": 13.0, "mean_absolute_difference_in_changes_between_members_as_percent_of_their_mean_size": 26.9}, "LDA against r²SCAN+rVV10": {"on_each_member's_sign": {"agree": 2, "disagree": 0}, "on_each_pair's_order": {"agree": 1, "disagree": 0}, "mean_difference": -22.4, "mean_absolute_difference_as_percent_of_the_mean_size": 3.5, "mean_absolute_difference_in_changes_between_members_as_percent_of_their_mean_size": 28.6}, "one-shot HSE06 against r²SCAN+rVV10": {"on_each_member's_sign": {"agree": 2, "disagree": 0}, "on_each_pair's_order": {"agree": 1, "disagree": 0}, "mean_difference": -62.9, "mean_absolute_difference_as_percent_of_the_mean_size": 9.8, "mean_absolute_difference_in_changes_between_members_as_percent_of_their_mean_size": 29.6}, "HSE06 against r²SCAN+rVV10": {"on_each_member's_sign": {"agree": 2, "disagree": 0}, "on_each_pair's_order": {"agree": 1, "disagree": 0}, "mean_difference": -63.2, "mean_absolute_difference_as_percent_of_the_mean_size": 9.8, "mean_absolute_difference_in_changes_between_members_as_percent_of_their_mean_size": 30.4}}}, {"quantity": "the film's gap, in eV", "methods_and_checks": ["Single points, in VASP unless another code is named, on r²SCAN+rVV10 structures that the learned potential PET-MAD searched, at 0 K with static nuclei. One-shot HSE06 is HSE06's energy and levels on r²SCAN+rVV10's orbitals, without self-consistency. The crystals' ionisation energies in HSE06, one-shot or self-consistent, against 9 from photoemission on oxides and GaN: 7% off on average (our mark is 10%), and 3 are too large in size; the changes between them are 71% off (mark 50%), and 24 of 27 go the right way. This missed our marks. A search with twice the effort, from another seed, found a lower form, by over 0.02 J/m², in 3 of 34 films with an ending or moved ions that keep their phase. The largest gain was 0.09 J/m², or 8% of their mean surface energy. The records give the forms so found, but a film with no such start may have missed as much. One-shot gaps are wider than self-consistent ones by 10% in TiO2, 32% in CeO2, and within 5% of them in our other compounds that had both."], "members": [{"member": "HfO2", "note": "Its faces have over 11 μC/cm² of uncancelled charge. The bare film that its change counts from is only metastable, 0.27 J/m² over one that has left the phase, in r²SCAN+rVV10. It seems to have split into two opposed polar domains, so no shift is given.", "r²SCAN+rVV10": 3.63, "one-shot HSE06": 4.56, "HSE06": 4.34}, {"member": "ZrO2", "note": "Its faces have over 11 μC/cm² of uncancelled charge. The bare film that its change counts from is only metastable, 0.24 J/m² over one that has left the phase, in r²SCAN+rVV10. It seems to have split into two opposed polar domains, so no shift is given.", "r²SCAN+rVV10": 3.51, "one-shot HSE06": 4.66, "HSE06": 4.43}], "agreement": {"margin": 0.05, "all methods": {"on_each_member's_sign": {"agree": 2, "disagree": 0}, "on_each_pair's_order": {"agree": 0, "disagree": 1}}, "one-shot HSE06 against r²SCAN+rVV10": {"on_each_member's_sign": {"agree": 2, "disagree": 0}, "on_each_pair's_order": {"agree": 0, "disagree": 1}, "mean_difference": 1.04, "mean_absolute_difference_as_percent_of_the_mean_size": 29.1, "mean_absolute_difference_in_changes_between_members_as_percent_of_their_mean_size": 183.3}, "HSE06 against r²SCAN+rVV10": {"on_each_member's_sign": {"agree": 2, "disagree": 0}, "on_each_pair's_order": {"agree": 0, "disagree": 1}, "mean_difference": 0.815, "mean_absolute_difference_as_percent_of_the_mean_size": 22.8, "mean_absolute_difference_in_changes_between_members_as_percent_of_their_mean_size": 175.0}}}, {"quantity": "the energy of the change from the bare film, in eV for each pair of charges", "methods_and_checks": ["Single points, in VASP unless another code is named, on r²SCAN+rVV10 structures that the learned potential PET-MAD searched, at 0 K with static nuclei. One-shot HSE06 is HSE06's energy and levels on r²SCAN+rVV10's orbitals, without self-consistency. It hasn't been checked against measurements. A search with twice the effort, from another seed, found a lower form, by over 0.02 J/m², in 3 of 34 films with an ending or moved ions that keep their phase. The largest gain was 0.09 J/m², or 8% of their mean surface energy. The records give the forms so found, but a film with no such start may have missed as much."], "members": [{"member": "HfO2", "note": "Its faces have over 11 μC/cm² of uncancelled charge. The bare film that its change counts from is only metastable, 0.27 J/m² over one that has left the phase, in r²SCAN+rVV10. It seems to have split into two opposed polar domains, so no shift is given.", "r²SCAN+rVV10": -0.644, "r²SCAN": -0.508, "PBEsol": -0.559, "LDA": -0.48, "one-shot HSE06": -0.258, "HSE06": -0.241}, {"member": "ZrO2", "note": "Its faces have over 11 μC/cm² of uncancelled charge. The bare film that its change counts from is only metastable, 0.24 J/m² over one that has left the phase, in r²SCAN+rVV10. It seems to have split into two opposed polar domains, so no shift is given.", "r²SCAN+rVV10": -0.757, "r²SCAN": -0.659, "PBEsol": -0.562, "LDA": -0.485, "one-shot HSE06": -0.361, "HSE06": -0.356}], "agreement": {"margin": 0.03, "all methods": {"on_each_member's_sign": {"agree": 2, "disagree": 0}, "on_each_pair's_order": {"agree": 0, "disagree": 0, "too_close_to_tell": 1}}, "r²SCAN against r²SCAN+rVV10": {"on_each_member's_sign": {"agree": 2, "disagree": 0}, "on_each_pair's_order": {"agree": 1, "disagree": 0}, "mean_difference": 0.117, "mean_absolute_difference_as_percent_of_the_mean_size": 16.7, "mean_absolute_difference_in_changes_between_members_as_percent_of_their_mean_size": 33.6}, "PBEsol against r²SCAN+rVV10": {"on_each_member's_sign": {"agree": 2, "disagree": 0}, "on_each_pair's_order": {"agree": 0, "disagree": 0, "too_close_to_tell": 1}, "mean_difference": 0.14, "mean_absolute_difference_as_percent_of_the_mean_size": 20.0, "mean_absolute_difference_in_changes_between_members_as_percent_of_their_mean_size": 97.3}, "LDA against r²SCAN+rVV10": {"on_each_member's_sign": {"agree": 2, "disagree": 0}, "on_each_pair's_order": {"agree": 0, "disagree": 0, "too_close_to_tell": 1}, "mean_difference": 0.218, "mean_absolute_difference_as_percent_of_the_mean_size": 31.1, "mean_absolute_difference_in_changes_between_members_as_percent_of_their_mean_size": 95.6}, "one-shot HSE06 against r²SCAN+rVV10": {"on_each_member's_sign": {"agree": 2, "disagree": 0}, "on_each_pair's_order": {"agree": 1, "disagree": 0}, "mean_difference": 0.391, "mean_absolute_difference_as_percent_of_the_mean_size": 55.8, "mean_absolute_difference_in_changes_between_members_as_percent_of_their_mean_size": 8.8}, "HSE06 against r²SCAN+rVV10": {"on_each_member's_sign": {"agree": 2, "disagree": 0}, "on_each_pair's_order": {"agree": 1, "disagree": 0}, "mean_difference": 0.402, "mean_absolute_difference_as_percent_of_the_mean_size": 57.4, "mean_absolute_difference_in_changes_between_members_as_percent_of_their_mean_size": 1.8}}}, {"quantity": "the vacuum's level beside the polarisation's negative face, over that beside its positive one, in eV", "methods_and_checks": ["Single points, in VASP unless another code is named, on r²SCAN+rVV10 structures that the learned potential PET-MAD searched, at 0 K with static nuclei. One-shot HSE06 is HSE06's energy and levels on r²SCAN+rVV10's orbitals, without self-consistency. It hasn't been checked against measurements. A search with twice the effort, from another seed, found a lower form, by over 0.02 J/m², in 3 of 34 films with an ending or moved ions that keep their phase. The largest gain was 0.09 J/m², or 8% of their mean surface energy. The records give the forms so found, but a film with no such start may have missed as much."], "members": [{"member": "HfO2", "note": "Its faces have over 11 μC/cm² of uncancelled charge. The bare film that its change counts from is only metastable, 0.27 J/m² over one that has left the phase, in r²SCAN+rVV10. It seems to have split into two opposed polar domains, so no shift is given.", "r²SCAN+rVV10": -1.32, "r²SCAN": -1.32, "PBEsol": -1.21, "LDA": -1.2}, {"member": "ZrO2", "note": "Its faces have over 11 μC/cm² of uncancelled charge. The bare film that its change counts from is only metastable, 0.24 J/m² over one that has left the phase, in r²SCAN+rVV10. It seems to have split into two opposed polar domains, so no shift is given.", "r²SCAN+rVV10": -1.21, "r²SCAN": -1.22, "PBEsol": -1.11, "LDA": -1.12}], "agreement": {"margin": 0.05, "all methods": {"on_each_member's_sign": {"agree": 2, "disagree": 0}, "on_each_pair's_order": {"agree": 1, "disagree": 0}}, "r²SCAN against r²SCAN+rVV10": {"on_each_member's_sign": {"agree": 2, "disagree": 0}, "on_each_pair's_order": {"agree": 1, "disagree": 0}, "mean_difference": -0.005, "mean_absolute_difference_as_percent_of_the_mean_size": 0.4, "mean_absolute_difference_in_changes_between_members_as_percent_of_their_mean_size": 9.1}, "PBEsol against r²SCAN+rVV10": {"on_each_member's_sign": {"agree": 2, "disagree": 0}, "on_each_pair's_order": {"agree": 1, "disagree": 0}, "mean_difference": 0.105, "mean_absolute_difference_as_percent_of_the_mean_size": 8.3, "mean_absolute_difference_in_changes_between_members_as_percent_of_their_mean_size": 9.1}, "LDA against r²SCAN+rVV10": {"on_each_member's_sign": {"agree": 2, "disagree": 0}, "on_each_pair's_order": {"agree": 1, "disagree": 0}, "mean_difference": 0.105, "mean_absolute_difference_as_percent_of_the_mean_size": 8.3, "mean_absolute_difference_in_changes_between_members_as_percent_of_their_mean_size": 27.3}}}]}